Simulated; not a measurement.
{"formula": "RbSrMgBr5", "space_group": "C2/c", "property": "orbital make-up of the electronic states", "method": {"name": "r²SCAN+rVV10, with Löwdin's projections of the states", "program": "our DFT code", "known_error": "In our tests on 61 crystals, our DFT code and VASP agreed within 0.05 eV on a centre and 1 point on a share nine times in ten, but another choice of orbitals often changes a share by 10 to 60% of itself, and typically moves a centre by 0.1 eV, or by 0.3 for an early metal's d and 0.7 for a metal's p."}, "notes": ["Our DFT code projects the states on free atoms' orbitals, made orthogonal by Löwdin's method, and our own script averages over energy, so counts and shares are approximate.", "A shell's centre is the mean energy of the middle 80% of its filled states, over all its element's atoms, and its marks are the means around their 10% and 90% points. Its count includes its share of the bonds, so a formally empty shell has one too.", "Energies are from the valence-band top, and states are counted down to −17 eV. A shell may have gaps between its marks, so its centre is a mean and needn't be a level. Weight in a distant band can pull a mark far out, and the centre too.", "The shares of the highest filled and the lowest empty state are means over any states that are degenerate with them. Those within 0.3 eV can differ, since a flatter band nearby can outweigh that state.", "The empty d shell of Sr is projected on for the shares, and not for the counts.", "The d shell of Sr is wide enough to take in part of the neighbours' states, so its weight in the filled states can be too high.", "These states are calculated without spin–orbit coupling, which would split Br 4p and Rb 4p.", "The remaining notes are on the crystal's structure and ground state.", "The gap of a halide in r²SCAN+rVV10 is typically 25 to 35% too narrow, by our tests."], "caution": "Some of these results are doubtful; see the notes after them.", "structure": {"cell": {"a": 9.553, "b": 13.034, "c": 10.387, "beta": 112.65}, "sites": [["Rb", "4e", 0, 0.3551, 0.25], ["Sr", "4a", 0, 0, 0], ["Mg", "4e", 0, 0.6841, 0.25], ["Br", "4e", 0, 0.1017, 0.25], ["Br", "8f", 0.1279, 0.209, 0.6287], ["Br", "8f", 0.1722, 0.4288, 0.9427]], "relaxed_in": "r²SCAN+rVV10", "starting_structure": "a calculated one from the Alexandria database"}, "values": {"filled_shells": {"Rb 4p": {"electrons_per_atom": 6.0, "centre_eV": -8.85, "lower_mark_eV": -8.9, "upper_mark_eV": -8.8}, "Br 4p": {"electrons_per_atom": 5.8, "centre_eV": -0.94, "lower_mark_eV": -2.0, "upper_mark_eV": -0.2}}, "shares_within_0.3_eV_of_the_valence_band_top_percent": {"Br 4p": 97, "Sr 4d": 2, "the rest": 1}, "shares_within_0.3_eV_of_the_conduction_band_bottom_percent": {"Br 4p": 4, "Sr 4d": 3, "the rest": 94}, "shares_of_the_highest_filled_state_percent": {"Br 4p": 99, "the rest": 1}, "shares_of_the_lowest_empty_state_percent": {"Sr 4d": 2, "Br 4p": 2, "the rest": 96}}, "ground_state": {"method": "r²SCAN+rVV10", "program": "our DFT code", "energy_above_hull_meV_per_atom": 76, "magnetic_order": "none"}, "notes_on_the_results": {"notes": ["The highest energy at which Rb 4p holds most of the states is −8.79 eV, and the next band begins 6.00 eV above that.", "The rest of the states lies in shells that aren't named, such as most elements' outer s, or in no orbital, as between the atoms. At the conduction-band bottom it is so large that the named shells are a poor description. Most metals' empty p shells aren't projected on, so their neighbours' counts and shares take in part of that weight."]}, "run_times": {"this_property": ["Our DFT code, r²SCAN+rVV10 single point with density of states, 2 runs (16 atoms, 48 k-points, 384-point k-mesh for the density of states): 42 to 51 s each on 16 vCPUs (Intel Xeon).", "Of these, the runs added for the analysis of the shells (methods run: r²SCAN+rVV10) used 14 vCPU-minutes.", "Of these, the runs added for the analysis of the band edges (methods run: r²SCAN+rVV10) used 11 vCPU-minutes.", "A calculation may also rest on runs that weren't added for it."]}}